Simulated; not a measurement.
{"formula": "TiCuGaAl", "space_group": "Pmmm", "property": "electric field gradients and quadrupole couplings", "method": {"name": "r²SCAN", "program": "dft", "known_error": "In our tests on 74 crystals, 83 quadrupole couplings of various elements lay typically 10% from the measured ones, and within 25% four times in five, though small ones can be far off."}, "notes": ["The gradients are for atoms at rest. Vzz is the tensor's principal value of largest size. A coupling is the size of eQVzz/h, for the isotope's tabulated quadrupole moment Q (Stone, IAEA, INDC(NDS)-0833, 2021)."], "caution": "Some of these results are doubtful; see the notes after them.", "structure": {"cell": {"a": 3.766, "b": 3.849, "c": 3.948}, "sites": [["Ti", "1a", 0, 0, 0], ["Cu", "1g", 0, 0.5, 0.5], ["Ga", "1f", 0.5, 0.5, 0], ["Al", "1d", 0.5, 0, 0.5]], "relaxed_in": "r²SCAN", "starting_structure": "a calculated one from the Alexandria database"}, "values": {"sites": {"Ti": {"Vzz_1e21_V_per_m2": 0.55, "asymmetry": 0.03, "isotope": "49Ti", "quadrupole_coupling_size_MHz": 3.29, "highest_NQR_line_MHz": 0.704}, "Cu": {"Vzz_1e21_V_per_m2": 3.25, "asymmetry": 0.31, "Vzz_axis": "along a", "isotope": "63Cu", "quadrupole_coupling_size_MHz": 17.3, "highest_NQR_line_MHz": 8.78}, "Ga": {"Vzz_1e21_V_per_m2": 7.32, "asymmetry": 0.03, "isotope": "69Ga", "quadrupole_coupling_size_MHz": 30.3, "highest_NQR_line_MHz": 15.1}, "Al": {"Vzz_1e21_V_per_m2": 2.39, "asymmetry": 0.47, "isotope": "27Al", "quadrupole_coupling_size_MHz": 8.46, "highest_NQR_line_MHz": 2.44}}}, "ground_state": {"method": "r²SCAN", "program": "dft", "energy_above_hull_meV_per_atom": 0, "magnetic_order": "none"}, "notes_on_the_results": {"notes": ["By Löwdin's projections, Cu's d orbitals hold 9.68 electrons, and dxy + dx²−y² − (dxz + dyz)/2 − dz² is −0.02, with z along the axis of Vzz. These counts move charge from anions to cations, so they compare only between sites with like neighbours, and to about 0.03 electron. A positive imbalance makes Vzz more positive, but uneven p orbitals, which aren't counted, often outweigh it.", "At Ti, Ga and Al, a coarser mesh of k-points may change the gradient by up to a quarter, or by 0.04 × 10²¹ V/m² where it is small."]}, "run_times": {"this_property": ["r²SCAN single point with electric field gradients, 2 runs (4 atoms): 14 s (6,720 k-points) and 28 s (16,800 k-points) on 16 vCPUs (AMD EPYC).", "r²SCAN single point (4 atoms, 3,718 k-points): 34 s on 4 vCPUs (AMD EPYC).", "Together these used 13 vCPU-minutes."]}}